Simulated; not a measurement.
{"formula": "SrCa4Se5", "space_group": "C2/m", "property": "Seebeck coefficient against doping and temperature", "of": {"carriers": "electrons"}, "method": {"name": "Boltzmann equation at a constant relaxation time, on HSE06's bands with spin–orbit coupling, as our own script fitted them to its levels and r²SCAN's", "program": "The DFT code and BoltzTraP2 26.3.1", "known_error": "In our only tests with gaps over 1 eV in r²SCAN, on three oxides and TiCoSb, whose gaps reach 2.2 eV, it fell short of all 14 measured coefficients, typically by a third. Our checks add no k-points between the lines that a note describes, so a value can occasionally be off by several times what they show, above all where many bands cross near an edge, as in a supercell."}, "notes": ["Each mass is that of one parabolic band with as many electrons and the same conductivity or Seebeck coefficient.", "The values without an axis are for grains of all orientations side by side. In so low a symmetry the axes are the conductivity's principal ones, which are found anew at each doping and temperature.", "While one sign of carrier conducts, the coefficient depends on how the relaxation time changes with energy, and not on its length. The second set of values has scattering in proportion to the density of states, which in doped crystals missed measurements by more, nearly always falling short, and sometimes had the wrong sign.", "The highest power factor is sought among the dopings of 10¹⁷ to 10²¹ per cm³ that give the coefficient the carriers' own sign, and leave the Fermi level within 0.5 eV of the gap.", "Doping only moves the Fermi level in the static crystal's bands, which is crude at 10²¹ per cm³. Phonon drag and polarons are left out, and whether the crystal can be so doped or so heated isn't calculated.", "The remaining notes are on the crystal's structure and ground state.", "The gap in r²SCAN+rVV10 is typically 20 to 30% too narrow, by our tests."], "values": {"net_doping_per_cm3": [1e+18, 1e+19, 1e+20, 1e+21], "seebeck_coefficient_microvolt_per_K": {"300 K": [-486, -291, -119, -30], "600 K": [-577, -380, -192, -57], "900 K": [-630, -432, -239, -81]}, "seebeck_coefficient_with_scattering_by_density_of_states_microvolt_per_K": {"300 K": [-442, -248, -86, -17], "600 K": [-531, -334, -151, -34], "900 K": [-583, -385, -195, -51]}, "seebeck_coefficient_by_axis_microvolt_per_K": {"best conducting": {"300 K": [-486, -291, -118, -29], "600 K": [-577, -380, -192, -58], "900 K": [-631, -433, -240, -84]}, "second": {"300 K": [-486, -291, -119, -29], "600 K": [-577, -380, -192, -57], "900 K": [-629, -431, -238, -83]}, "third": {"300 K": [-487, -291, -119, -30], "600 K": [-578, -380, -192, -57], "900 K": [-630, -432, -240, -77]}}, "conductivity_over_relaxation_time_1e18_per_ohm_m_s": {"300 K": [0.074, 0.74, 7.3, 66], "600 K": [0.072, 0.72, 7.1, 66], "900 K": [0.071, 0.71, 7.0, 65]}, "conductivity_over_relaxation_time_by_axis_1e18_per_ohm_m_s": {"best conducting": {"300 K": [0.075, 0.74, 7.3, 67], "600 K": [0.073, 0.73, 7.2, 66], "900 K": [0.071, 0.71, 7.0, 66]}, "second": {"300 K": [0.074, 0.74, 7.3, 67], "600 K": [0.072, 0.72, 7.2, 66], "900 K": [0.071, 0.71, 7.0, 65]}, "third": {"300 K": [0.073, 0.73, 7.2, 65], "600 K": [0.072, 0.72, 7.1, 65], "900 K": [0.07, 0.7, 6.9, 64]}}, "fermi_level_above_the_conduction_band_bottom_eV": {"300 K": [-0.08, -0.02, 0.07, 0.36], "600 K": [-0.22, -0.1, 0.05, 0.36], "900 K": [-0.38, -0.19, 0.0, 0.35]}, "conductivity_mass_in_electron_masses": {"300 K": [0.38, 0.38, 0.39, 0.43], "600 K": [0.39, 0.39, 0.39, 0.43], "900 K": [0.4, 0.4, 0.4, 0.44]}, "seebeck_mass_in_electron_masses": {"300 K": [0.95, 0.95, 0.96, 0.99], "600 K": [0.96, 0.96, 0.96, 0.97], "900 K": [0.96, 0.96, 0.96, 0.94]}, "highest_power_factor_over_relaxation_time_1e10_W_per_m_K2_s": {"300 K": 10, "600 K": 29, "900 K": 50}, "doping_at_that_power_factor_per_cm3": {"300 K": 8e+19, "600 K": 2e+20, "900 K": 4e+20}, "seebeck_coefficient_at_that_power_factor_microvolt_per_K": {"300 K": -131, "600 K": -135, "900 K": -141}, "gap_of_these_bands_eV": 2.83}, "structure": {"cell": {"a": 14.016, "b": 4.225, "c": 10.356, "beta": 119.49}, "sites": [["Sr", "2a", 0, 0, 0], ["Ca", "4i", 0.2005, 0, 0.7968], ["Ca", "4i", 0.4012, 0, 0.5994], ["Se", "2c", 0, 0, 0.5], ["Se", "4i", 0.203, 0, 0.3069], ["Se", "4i", 0.3953, 0, 0.1047]], "relaxed_in": "r²SCAN+rVV10", "starting_structure": "a calculated one from the Alexandria database"}, "ground_state": {"method": "r²SCAN+rVV10", "program": "dft", "energy_above_hull_meV_per_atom": 9, "magnetic_order": "none"}, "notes_on_the_results": {"notes": ["The bands are r²SCAN's, corrected by a fit to HSE06's own levels at 41 k-points. Near the edges the fit misses a point that is left out of it by about 1 meV, on average.", "The bands have a gap of 2.83 eV, against a gap of 2.38 eV in r²SCAN with spin–orbit coupling.", "Within 0.3 eV of their bottom, the conduction bands have minima at the zone-boundary point k = (1, 0, 0) (one valley) and at the zone-boundary point k = (0.5, 0.5, 0) (2 valleys). Here k is in the reciprocal axes of the conventional cell. Valleys with a barrier of under 15 meV between them count as one. Where two bands cross, the interpolation can make the crossing look like a valley.", "The sums count the calculated bands' states within 1.2 eV of the band edges, with BoltzTraP2's limit on the Fermi function's argument (fd._FD_XMAX) set to 60. For the second set, our script finds the mean squared velocity at each energy in bins of 0.005 meV, on up to eight randomly shifted k-meshes.", "BoltzTraP2 interpolated the bands from 1,208 k-points that symmetry leaves distinct, and misses further points near the edges by about 1 meV. The crystal's lattice planes lie up to 9.0 Å apart, so each k-point near a band edge was put on a line of 12 across the zone, at right angles to those planes. As a check, the sums were repeated with lines of half as many, and with a Fourier series that is smoother from one line to the next, each time with other random shifts. That changes the given tables of Seebeck coefficients and conductivities by 3% or less, with a coefficient's size taken as at least 86 μV/K and at most 500."]}, "run_times": {"this_property": ["r²SCAN single point, 2 runs (10 atoms): 9 s (36 k-points) and 18 s (144 k-points) on 4 vCPUs (AMD EPYC).", "r²SCAN single point with band energies (10 atoms, 36 k-points, bands at 86 k-points): 12 s on 16 vCPUs (AMD EPYC).", "r²SCAN single point with band energies (10 atoms, 36 k-points, bands at 53 k-points): 17 s on 4 vCPUs (AMD EPYC).", "r²SCAN+SOC single point with band energies, 7 runs (10 atoms, 36 k-points): from 6 s (bands at 11 k-points) to 57 s (bands at 82 k-points) on 16 vCPUs, summing to 3.5 min.", "Gaussian-process model of a hybrid's correction to the bands, 3 runs: 1 to 2 s each on 4 vCPUs (AMD EPYC), summing to 5 s.", "HSE06+SOC single point with band energies, 3 runs (10 atoms, 24 k-points, light settings): from 54 s (bands at 9 k-points) to 2.8 min (bands at 12 k-points) on 16 vCPUs, summing to 6.1 min.", "r²SCAN+SOC single point with band energies, 7 runs (10 atoms, 36 k-points): from 66 s (bands at 111 k-points) to 1.8 min (bands at 112 k-points) on 16 vCPUs (Intel Xeon), summing to 10 min.", "BoltzTraP2, band interpolation and Boltzmann transport, 3 runs (10 atoms, 9 bands): from 19 s (1,208 irreducible k-points) to 24 s (972 irreducible k-points) on 4 vCPUs (Intel Xeon), summing to 65 s.", "BoltzTraP2, band interpolation and search for valleys (10 atoms, 9 bands, 435 irreducible k-points): 5 s on 4 vCPUs (Intel Xeon).", "Together these used 5.5 vCPU-hours."]}}